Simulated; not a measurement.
{"formula": "BaSn2S4", "space_group": "Pnma", "property": "relaxed structure and formation energy", "method": {"name": "r²SCAN+rVV10", "program": "dft"}, "notes": ["The values with spin–orbit coupling rest on a further run, with no atom moved. All the others leave it out.", "The hull is built from a list of measured and predicted phases of these elements, in the same method. Most of those were relaxed by a learned potential and then loosely by DFT, which in a few left the potential's cell as it was.", "A label such as Sn1 counts that element's sites, in the structure's order.", "The formation energy is relative to bcc Ba, grey Sn and orthorhombic S₈.", "Our list of phases has no other structure of this formula, so none was compared.", "The gap in r²SCAN+rVV10 is typically 20 to 30% too narrow, by our tests."], "structure": {"cell": {"a": 14.942, "b": 8.839, "c": 6.649}, "sites": [["Ba", "4c", 0.2287, 0.25, 0.4689], ["Sn", "4a", 0, 0, 0], ["Sn", "4c", 0.419, 0.25, 0.9047], ["S", "4c", 0.0642, 0.25, 0.7548], ["S", "4c", 0.4219, 0.25, 0.2621], ["S", "8d", 0.1563, 0.5375, 0.2546]], "relaxed_in": "r²SCAN+rVV10", "before_relaxation": {"source": "a calculated one from the Alexandria database", "space_group": "Pnma", "cell": {"a": 15.314, "b": 8.872, "c": 6.743}, "sites": [["Ba", "4c", 0.2287, 0.25, 0.479], ["Sn", "4a", 0, 0, 0], ["Sn", "4c", 0.418, 0.25, 0.9077], ["S", "4c", 0.061, 0.25, 0.7502], ["S", "4c", 0.4179, 0.25, 0.2641], ["S", "8d", 0.1547, 0.5359, 0.255]]}}, "values": {"formation_energy_eV_per_atom": -1.028, "energy_above_hull_meV_per_atom": 102, "cohesive_energy_eV_per_atom": 4.09, "band_gap_eV": 1.52, "gap_is_direct": false, "least_direct_gap_eV": 1.64, "density_g_per_cm3": 3.8, "volume_Å3_per_atom": 31.36, "magnetic_order": "none", "formation_energy_with_spin_orbit_eV_per_atom": -1.022, "band_gap_with_spin_orbit_eV": 1.52, "least_direct_gap_with_spin_orbit_eV": 1.64, "dimensions_of_bonding": 3, "is_polar": false, "nearest_neighbours_Å": {"Sn–S": 2.38, "Ba–S": 3.11}, "neighbours": {"Ba": "6 S (3 at 3.11, 2 at 3.18 and 1 at 3.20 Å) [BaS₆ octahedron, angles 73 to 110°]", "Sn1": "6 S (2 at 2.90, 2 at 2.91 and 2 at 2.96 Å) [SnS₆ octahedron, angles 81 to 99°]", "Sn2": "4 S (1 at 2.38 and 3 at 2.41 Å) [SnS₄ tetrahedron, angles 103 to 115°]", "S1": "3 Sn (1 at 2.41 and 2 at 2.91 Å) and 1 Ba at 3.11 Å", "S2": "3 Sn (1 at 2.38 and 2 at 2.96 Å) and 1 Ba at 3.20 Å", "S3": "2 Sn at 2.41 and 2.90 Å and 2 Ba at 3.11 and 3.18 Å"}, "shortest_distances_of_other_pairs_Å": {"Sn–Sn": 3.69}, "lowest_mixture_of_other_formulas": [{"formula": "BaSnS3", "space_group": "Pnma", "share_of_atoms": 0.714, "formation_energy_eV_per_atom": -1.373, "structure_is_from": "the Materials Project"}, {"formula": "SnS", "space_group": "Pnma", "share_of_atoms": 0.286, "formation_energy_eV_per_atom": -0.522, "structure_is_from": "the Materials Project"}], "energy_above_that_mixture_meV_per_atom": 102}, "notes_on_the_results": {"notes": ["DFT reaches this structure both by itself and after a learned potential has taken the relaxation's first steps. No distortion of lower symmetry was looked for, except any that an order of spins or orbitals brings, so the crystal may be unstable against one.", "Through its 6 S, Ba shares edges with 3 Sn, and corners with 4 Ba (Ba–S–Ba 125°) and 8 Sn. Through its 6 S, Sn1 shares edges with 2 Ba and 4 Sn, and corners with 4 Ba and 2 Sn (Sn–S–Sn 123°). Through its 4 S, Sn2 shares edges with 1 Ba and 2 Sn, and corners with 4 Ba and 2 Sn (Sn–S–Sn 123°).", "No moments survive from a start with parallel spins.", "The band gap is indirect, from Γ to a point near k = (0.18, 0, 0.27). At their nearest, the two edges' k-points lie 0.27 Å⁻¹ apart. The least direct gap lies at a point near k = (0, 0, 0.22). Here k is in the reciprocal axes of the conventional cell."], "on_the_method": {"known_error": "On compounds with a large volume per atom in our tests, it missed measured formation enthalpies by 0.06 eV per atom and volumes by 1.7% on average. Its competing phases and elements may have used any of our builds. Put on one zero, their energies agreed within 0.13 meV per atom in nine of ten, but about one magnetic run in fifty ended in another state."}}, "run_times": {"relaxation_and_ground_state": ["The learned potential PET-MAD, first guess at the structure, which DFT may not use (28 atoms): 16 s on 4 vCPUs (AMD EPYC).", "r²SCAN+rVV10 single point, 2 runs (28 atoms, 12 k-points, spin-polarised): 15 s each on 16 vCPUs (AMD EPYC).", "r²SCAN+rVV10 single point (28 atoms, 8 k-points): 16 s on 4 vCPUs (AMD EPYC).", "r²SCAN+rVV10 relaxation, 4 runs (28 atoms): from 14 s (8 k-points, 5 steps) to 21 s (12 k-points, 8 steps) on 16 vCPUs (AMD EPYC), summing to 73 s.", "r²SCAN+rVV10 single point with band energies, 3 runs (28 atoms, 12 k-points): from 13 s (bands at 10 k-points) to 16 s (bands at 12 k-points) on 16 vCPUs (AMD EPYC), summing to 44 s.", "r²SCAN+rVV10+SOC single point with band energies (28 atoms, 8 k-points, bands at 14 k-points): 31 s on 16 vCPUs (AMD EPYC).", "Together these used 50 vCPU-minutes."]}}